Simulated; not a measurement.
{"formula": "YNi4Rh2", "space_group": "I4/mmm", "property": "plasma frequency and Fermi velocity", "method": {"name": "r²SCAN", "program": "The DFT code and BoltzTraP2 26.3.1", "known_error": "In our tests on 28 metals, its plasma frequencies missed the measured ones by 13% in the median and were mostly too high, most of all in the magnets Fe and FeSn, at 1.7 and 2.6 times the measured."}, "notes": ["BoltzTraP2 interpolated the bands from 1716 irreducible k-points. The sums over the Fermi surface are at 300 K, without spin–orbit coupling. The plasma frequency is Drude's, unscreened. All electrons are taken to have one mean free path λ, which isn't calculated. Correlations that make electrons heavier are left out.", "These are the figures of the magnetic order that is given, and can change much with that order."], "caution": "The crystal's structure or ground state is in some doubt; see the notes after the results.", "structure": {"cell": {"a": 6.174, "c": 5.027}, "sites": [["Y", "2a", 0, 0, 0], ["Ni", "8h", 0.3077, 0.3077, 0], ["Rh", "4d", 0, 0.5, 0.25]], "relaxed_in": "r²SCAN", "starting_structure": "a calculated one from the Alexandria database"}, "values": {"plasma_frequency_eV": 3.58, "rms_fermi_velocity_1e5_m_per_s": 2.9, "resistivity_times_mean_free_path_1e-16_ohm_m2": 12.6, "lowest_plasma_frequency_eV": 2.74, "highest_plasma_frequency_eV": 4.85, "resistivity_times_mean_free_path_along_best_axis_1e-16_ohm_m2": 8.06, "resistivity_times_mean_free_path_along_worst_axis_1e-16_ohm_m2": 17.5}, "ground_state": {"method": "r²SCAN", "program": "dft", "energy_above_hull_meV_per_atom": 94, "magnetic_order": "antiferromagnetic"}, "notes_on_the_results": {"notes": ["The plasma frequency is 2.74 eV in the ab plane and 4.85 along c, with a root mean square of 3.58. On their own k-mesh, these sums have 0.80 states per eV and atom at the Fermi level.", "The resistivity times λ is 17.5 × 10⁻¹⁶ Ω m² in the ab plane and 8.06 along c, with a harmonic mean of 12.6.", "The remaining notes are on the crystal's structure and ground state.", "DFT often gives a metal weak moments that the real one lacks, so this one's may not be real."]}, "run_times": {"this_property": ["r²SCAN single point with band energies, 16 runs (14 atoms, 500 k-points, spin-polarised): from 25 s (bands at 54 k-points) to 76 s (bands at 320 k-points) on 16 vCPUs, summing to 12 min.", "BoltzTraP2, band interpolation and Boltzmann transport, 5 runs (14 atoms, 30 bands): from 7 s (120 irreducible k-points) to 39 s (1,716 irreducible k-points) on 4 vCPUs (AMD EPYC), summing to 72 s.", "Together these used 3.4 vCPU-hours."]}}